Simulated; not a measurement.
{"formula": "Ti3CrRh2", "space_group": "P4/mmm", "property": "orbital make-up of the electronic states", "method": {"name": "r²SCAN, with Löwdin's projections of the states", "program": "our DFT code", "known_error": "In our tests on 61 crystals, our DFT code and VASP agreed within 0.05 eV on a centre and 1 point on a share nine times in ten, but another choice of orbitals often changes a share by 10 to 60% of itself, and typically moves a centre by 0.1 eV, or by 0.3 for an early metal's d and 0.7 for a metal's p."}, "notes": ["Our DFT code projects the states on free atoms' orbitals, made orthogonal by Löwdin's method, and our own script averages over energy, so counts and shares are approximate.", "A shell's centre is the mean energy of the middle 80% of its filled states, over all its element's atoms, and its marks are the means around their 10% and 90% points. Its count includes its share of the bonds, so a formally empty shell has one too.", "Energies are from the Fermi level, and states are counted down to −12 eV, or −17 for Ti 3d and Cr 3d. A shell may have gaps between its marks, so its centre is a mean and needn't be a level. Weight in a distant band can pull a mark far out, and the centre too.", "Densities of states are of both spins, and are converged to about 5%, except beside narrow peaks and in dips. Those at the Fermi level are averaged over about 0.1 eV, so beside a steep edge they take in its tail.", "The rest of the states lies in shells that aren't named, such as most elements' outer s, or in no orbital, as between the atoms. Most metals' empty p shells aren't projected on, so their neighbours' counts and shares take in part of that weight.", "The remaining notes are on the crystal's structure and ground state.", "r²SCAN puts the magnetic metals Cr, Fe and Co too low in energy beside many of their compounds, so one that has been made can seem unstable, most of all where that element is among its competing phases.", "r²SCAN can give a metal moments that are too large, or that the real one lacks, and can choose the wrong order."], "caution": "The crystal's structure or ground state is in some doubt; see the notes after the results.", "structure": {"cell": {"a": 3.068, "c": 9.204}, "sites": [["Ti", "1a", 0, 0, 0], ["Ti", "2g", 0, 0, 0.3417], ["Cr", "1d", 0.5, 0.5, 0.5], ["Rh", "2h", 0.5, 0.5, 0.1634]], "relaxed_in": "r²SCAN", "starting_structure": "a guess, made by putting other elements into a known structure and scaling its cell"}, "values": {"filled_shells": {"Ti 3d": {"electrons_per_atom": 2.8, "centre_eV": -2.35, "lower_mark_eV": -4.7, "upper_mark_eV": -0.5}, "Cr 3d": {"electrons_per_atom": 5.3, "centre_eV": -1.58, "lower_mark_eV": -3.0, "upper_mark_eV": -0.6}, "Rh 4d": {"electrons_per_atom": 8.3, "centre_eV": -3.62, "lower_mark_eV": -5.0, "upper_mark_eV": -2.0}}, "states_at_the_fermi_level_per_eV_per_atom": 0.64, "mean_states_per_eV_per_atom_in_ranges_from_the_fermi_level": {"−1.5 to 0 eV": 0.82, "−0.3 to 0 eV": 0.52, "0 to 0.3 eV": 0.78, "0 to 1.5 eV": 1.31}, "shares_at_the_fermi_level_percent": {"Ti 3d": 49, "Rh 4d": 24, "Cr 3d": 17, "the rest": 10}, "states_at_the_fermi_level_per_eV_per_atom_of_its_element": {"Ti 3d": 0.62, "Cr 3d": 0.66, "Rh 4d": 0.46}}, "ground_state": {"method": "r²SCAN", "program": "our DFT code", "energy_above_hull_meV_per_atom": 26, "magnetic_order": "ferromagnetic", "kind_of_order_is_decided_in_this_method": false}, "notes_on_the_results": {"notes": ["Within 1.5 eV of the Fermi level the density of states, per eV and atom and averaged over about 0.1 eV, is highest (1.60) at +1.20 eV. Within 1.5 eV of the Fermi level it is lowest (0.46) at −0.30 eV.", "The remaining notes are on the crystal's structure and ground state.", "Another structure of this formula, one built by analogy with a form of Ti₃CrCo₂, in space group Cmmm, lies 16 meV per atom below the crystal.", "The magnetic order is undecided, since the lowest states are too close to rank with confidence."]}, "run_times": {"this_property": ["Our DFT code, r²SCAN single point with density of states (6 atoms, 576 k-points, 3,087-point k-mesh for the density of states, spin-polarised): 30 s on 16 vCPUs (Intel Xeon)."]}}